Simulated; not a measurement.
{"formula": "Ca5Mg2Zn", "space_group": "Pbam", "property": "plasma frequency and Fermi velocity", "method": {"name": "r²SCAN", "program": "The DFT code and BoltzTraP2 26.3.1", "known_error": "In our tests on 28 metals, its plasma frequencies missed the measured ones by 13% in the median and were mostly too high, most of all in the magnets Fe and FeSn, at 1.7 and 2.6 times the measured."}, "notes": ["BoltzTraP2 interpolated the bands from 3419 irreducible k-points. The sums over the Fermi surface are at 300 K, without spin–orbit coupling. The plasma frequency is Drude's, unscreened. All electrons are taken to have one mean free path λ, which isn't calculated. Correlations that make electrons heavier are left out."], "values": {"plasma_frequency_eV": 2.79, "rms_fermi_velocity_1e5_m_per_s": 3.47, "resistivity_times_mean_free_path_1e-16_ohm_m2": 23.7, "lowest_plasma_frequency_eV": 2.77, "highest_plasma_frequency_eV": 2.81, "resistivity_times_mean_free_path_along_best_axis_1e-16_ohm_m2": 22.5, "resistivity_times_mean_free_path_along_worst_axis_1e-16_ohm_m2": 24.5}, "structure": {"cell": {"a": 7.044, "b": 13.499, "c": 5.458}, "sites": [["Ca", "2a", 0, 0, 0], ["Ca", "4g", 0.1089, 0.2797, 0], ["Ca", "4h", 0.1668, 0.5987, 0.5], ["Mg", "4h", 0.1467, 0.8594, 0.5], ["Zn", "2c", 0, 0.5, 0]], "relaxed_in": "r²SCAN", "starting_structure": "a calculated one from the Alexandria database"}, "ground_state": {"method": "r²SCAN", "program": "dft", "energy_above_hull_meV_per_atom": 42, "magnetic_order": "none"}, "notes_on_the_results": {"notes": ["The plasma frequency is 2.81 eV along a, 2.80 along c and 2.77 along b, with a root mean square of 2.79. On their own k-mesh, these sums have 0.80 states per eV and atom at the Fermi level.", "The resistivity times λ is 22.5 × 10⁻¹⁶ Ω m² along c, 24.1 along a and 24.5 along b, with a harmonic mean of 23.7."]}, "run_times": {"this_property": ["r²SCAN single point with band energies, 12 runs (16 atoms, 80 k-points): from 18 s (bands at 40 k-points) to 4.7 min (bands at 1,709 k-points) on 16 vCPUs, summing to 15 min.", "BoltzTraP2, band interpolation and Boltzmann transport, 5 runs (16 atoms): from 2 s (12 bands, 40 irreducible k-points) to 10 s (14 bands, 1,287 irreducible k-points) on 4 vCPUs (Intel Xeon), summing to 21 s.", "BoltzTraP2, band interpolation and Boltzmann transport (16 atoms, 14 bands, 3,419 irreducible k-points): 35 s on 32 vCPUs (AMD EPYC).", "Together these used 4.3 vCPU-hours."]}}